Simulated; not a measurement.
{"formula": "CoPt6Cu", "space_group": "P4/mmm", "property": "magnetic moments under pressure", "method": {"name": "r²SCAN, from cells of slightly less and more volume with the shape and atoms relaxed, at 0 K", "program": "dft", "known_error": "In our tests of r²SCAN on three strongly magnetic metals, the net moment's fall with pressure was within 12% of the measured one in two of them, but three times too small in YFe₂, and in 29 crystals whose d ln m/d ln V was 1 or more, another meta-GGA found no magnetic order in half, and typically differed by a factor of two in the rest."}, "notes": ["The values leave out spin–orbit coupling.", "The remaining notes are on the crystal's structure and ground state.", "r²SCAN can give a metal moments that are too large, or that the real one lacks, and can choose the wrong order."], "structure": {"cell": {"a": 3.864, "c": 7.743}, "sites": [["Co", "1a", 0, 0, 0], ["Pt", "1c", 0.5, 0.5, 0], ["Pt", "1d", 0.5, 0.5, 0.5], ["Pt", "4i", 0, 0.5, 0.2494], ["Cu", "1b", 0, 0, 0.5]], "relaxed_in": "r²SCAN", "starting_structure": "a calculated one from the Alexandria database"}, "values": {"log_moment_slope_with_log_volume": 0.35, "hydrostatic_bulk_modulus_GPa": 244}, "ground_state": {"method": "r²SCAN", "program": "dft", "energy_above_hull_meV_per_atom": 0, "magnetic_order": "antiferromagnetic"}, "notes_on_the_results": {"notes": ["With 2% less and more volume (steps of 0.02 in ln V), and the shape and atoms relaxed, in the same magnetic order, the pressure changes by +5.14 and −4.62 GPa, which is a bulk modulus of 244 GPa. Each 1% of volume changes a by 0.33% and c by 0.33%.", "The integral of the spin density's size, which is 0.34 μB per atom, changes by −0.73% when squeezed and by +0.68% when stretched, so d ln m/d ln V is 0.35."]}, "run_times": {"this_property": ["r²SCAN relaxation in a fixed cell, 6 runs (16 atoms, 400 k-points, spin-polarised): from 71 s (2 steps) to 1.9 min (3 steps) on 16 vCPUs (Intel Xeon), summing to 8.4 min."]}}